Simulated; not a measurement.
{"property": "binding of a point defect to a dislocation", "host": "AlN", "host_structure": "wurtzite", "dislocation": "threading edge (a-type) dislocation", "burgers_vector": "1/3⟨11-20⟩, 3.11 Å long", "line": "[0001]", "glide_plane": "{1-100}", "form": "4 ring (rings as seen along the line)", "defect": "Cr in place of Al", "series": ["Substitutes for Al, and its vacancy, at the threading edge (a-type) dislocation (4 ring) in AlN, by defect", "Cr in place of Al at the dislocations of AlN, by dislocation"], "definition": "The defect's energy in the perfect crystal less that at its best place found at the core, each over the same cell without it, so that a positive value means attraction. The defect is defined by the atoms added and removed, and may take any shape. The main value has the Fermi level at the middle of each method's own gap, and on each side the charge that HSE06 makes stable there, among those found. The cores' own bands keep their filling.", "cell": "A periodic cell of 680 atoms, 10.0 Å long along the line, has two straight dislocations of opposite sign. Each lies 18 Å from the nearest other, and the cell was strained to cancel its mean stress, except along the line. One dislocation takes the defect.", "method": "Plane-wave PAW DFT in our DFT code, at 0 K, with no vibrations or spin–orbit coupling. Every run has a cutoff of 330 eV (the middle of its fade, and below the program's default for many elements) and Gaussian smearing of 0.01 eV. r²SCAN relaxed the structures, at its own lattice. The values in HSE06 and a dielectric-dependent r²SCAN hybrid (23.6% exact exchange, which is 1/ε∞ in r²SCAN) are single points on those. Each supercell's energy follows our DFT code's search for lower electronic states, magnetic ones included. The reference is a perfect supercell of 672 atoms with the same length along the line. Forces are under 0.02 eV/Å, at the k-point (¼, ¼, ¼). Charged cells have Kumagai and Oba's correction, with r²SCAN's static permittivity (a mean of 8.2), and the two cells are aligned by the potential at the atoms farthest from the cores. A charge counts only where our own test finds its carriers bound to the defect, and not spread through the cell or along a core. A carrier that only a hybrid's own relaxation would trap is missed.", "search": "At the core the learned potential PET-OMat made 63 relaxations, from unlike sites and from random leaps. At each charge of the main search another learned potential relaxed 42 starts. DFT relaxed 19 structures: the lowest of those and some sites picked for their strain or bonding, and at other charges its own lowest. The perfect crystal was searched likewise, with 5 in DFT.", "known_errors": "This kind of calculation missed its small check against measurements. In Si, r²SCAN binds neutral O 44% and neutral B 90% more strongly than measured, and neutral Au 53% more weakly, though measurements average over sites. A weaker check of sites, mostly against images of nitride alloys, passed with 9 of 10: in eight cases in GaN, AlN and diamond (four from one experiment) r²SCAN puts the solute on the observed side of the core, as its size alone would, and in GaN it picks the dislocation that gathers more Al, but not the one that gathers more Mg. Binding energies in other hosts, and the charge levels, are unchecked. In 15 repeats, a cell with 1.8 times the atoms changed r²SCAN's binding by 0.025 eV (3%) on average, and by up to 0.08 eV (20%) for a charged dopant in GaAs. In 5, a longer line changed it by 0.016 eV (1%) on average. In 29 random cases, two searches from different seeds, one twice as wide and neither with exchanges of atoms, gave main values within 0.05 eV in 25. For a vacancy and an interstitial in SiC they differed by 0.6 and 0.7 eV (19 and 66%). In 6 cases the energy at some charge differed by over 0.1 eV, so the other charges and the levels are less sure. On 67 bindings in 14 semiconductors, r²SCAN in VASP differed by 0.024 eV (2%) on average, and at most by 0.18 eV (43%), for Cu in InP. That leaves out five in which VASP ended in another spin state, and those in which it gave no value. In 58 tests of r²SCAN, PBEsol and RPBE on small cells, these settings gave forces within 0.5% of those at 600 eV with the default cores.", "doubts": ["Some of these results are doubtful; see the notes after them."], "charge": {"at_the_core": 0, "in_the_perfect_crystal": 0}, "binding_energy_eV": {"r²SCAN": 2.24, "HSE06": 2.23, "dielectric-dependent r²SCAN hybrid": 2.46}, "agreement": "All find attraction. They span 0.23 eV, or 10% of their mean size.", "by_charge": {"+2": {"r²SCAN at the core": "4 N at 1.70–1.82 Å, 1.0 μB", "r²SCAN in the perfect crystal": "4 N at 1.80–1.83 Å, 1.0 μB", "binding_eV": {"r²SCAN": 1.47, "HSE06": 1.5}}, "+1": {"r²SCAN at the core": "3 N at 1.73–1.86 Å, 2.0 μB", "r²SCAN in the perfect crystal": "4 N at 1.87–1.90 Å, 2.0 μB", "binding_eV": {"r²SCAN": 0.77, "HSE06": 0.69}}, "0": {"r²SCAN at the core": "5 N at 2.07–2.26 Å, 3.0 μB", "r²SCAN in the perfect crystal": "4 N at 1.96–1.98 Å, 3.0 μB", "binding_eV": {"r²SCAN": 2.24, "HSE06": 2.23}}, "−1": {"r²SCAN at the core": "4 N at 2.10–2.29 Å, 4.0 μB", "r²SCAN in the perfect crystal": "4 N at 2.02–2.07 Å, 4.0 μB", "binding_eV": {"r²SCAN": 2.56, "HSE06": 2.57}}, "−2": {"r²SCAN at the core": "not calculated", "r²SCAN in the perfect crystal": "4 N at 2.10–2.15 Å, 5.0 μB"}}, "charge_levels": {"about": "Transitions between the charges that count, in eV above the perfect crystal's valence edge, so with no shallow, hydrogen-like ones. HSE06 has only the charges that r²SCAN makes stable, or nearly so, in or near its gap, at the core or in the crystal. The core's are given only within the window in which the clean core stays neutral, as judged by the clean array's bands and by opening a bond to trap two carriers, with like trials of one. Here it's narrowed by a deeper trap, which separate runs found by relaxing a guest's charged form without the guest.", "r²SCAN": {"crystal's_gap": 4.91, "in_the_perfect_crystal": {"+2/+1": 0.0, "+1/0": 2.23, "0/−1": 3.27, "−1/−2": 4.48}, "window": [0.56, 3.09], "at_the_core": {"+2/+1": 0.7, "+1/0": 0.77, "0/−1": 2.95}, "binding_eV_with_the_Fermi_level_at_the_window's_ends": [0.91, 2.38]}, "HSE06": {"crystal's_gap": 5.59, "in_the_perfect_crystal": {"+2/+1": 0.12, "+1/0": 2.47, "0/−1": 3.58, "−1/−2": 5.11}, "window": [0.63, 3.72], "at_the_core": {"+2/+1": 0.93, "+1/0": 0.93, "0/−1": 3.24}, "binding_eV_with_the_Fermi_level_at_the_window's_ends": [0.99, 2.57]}}, "by_place": {"about": "r²SCAN's binding at each unlike place that it relaxed, with the charge 0 there and in the perfect crystal.", "columns": ["x from the core's middle (Å)", "y", "the clean site's volume (% over the crystal's)", "nearest atoms", "binding (eV)"], "rows": [[0.0, 0.2, 8.5, "5 N at 2.07–2.26 Å", 2.24], [0.0, 0.2, 8.5, "5 N at 2.07–2.27 Å", 2.03], [1.4, -1.2, -0.8, "4 N at 1.90–2.27 Å", 1.51], [-2.2, 1.6, 12.4, "3 N at 1.81–1.96 Å", 1.47], [0.0, -2.5, -8.9, "4 N at 1.89–1.95 Å", 0.35], [13.2, -0.7, -1.1, "4 N at 1.95–1.97 Å", 0.0, "between the dislocations"]]}, "structures_in_r²SCAN": {"about": "Of the main states. Atoms are given in Å from the guest, with z along the line, and at the core y normal to {1-100}. The crystal's nearest neighbours are 1.89 Å apart. A Löwdin charge depends on its basis, and suits only a comparison of the two places.", "clean_core": {"period_ang": 4.98, "in_4.98_ang_of_line": {"rings_of_3_4_5_or_7_atoms": {"4": 2}, "atoms_without_their_four_usual_neighbours": {"Al bonded to 5 N": 1, "N bonded to 5 Al": 1}}, "shortest_and_longest_bonds_ang": {"Al–N": [1.82, 2.23]}, "least_and_greatest_bond_angle_deg": [71, 149]}, "at_the_core": {"ang_from_the_core's_middle": 0.3, "side": "level with its middle", "clean_site's_Voronoi_volume_percent_over_the_crystal's": 8.5, "clean_site's_neighbours": {"N": 5}, "electron's_potential_energy_at_the_clean_site_over_the_far_atoms'_eV": -1.18, "nearest_atoms": "5 N at 2.07–2.26 Å", "ang_off_its_site": 0.35, "host_atoms_that_moved_over_0.3_bonds": 0, "Lowdin_charge_e": 1.34, "moment_added_to_the_cell_muB": 3.0, "guest's_Hirshfeld_moment_muB": 2.83, "atoms": ["Cr 0.00 0.00 0.00", "N -1.31 -1.59 -0.17", "N 1.31 -1.59 -0.17", "N 0.00 0.06 -2.09", "N 1.89 1.20 -0.11", "N -1.91 1.21 -0.11", "N 0.00 0.04 2.73", "Al 0.00 -2.71 0.43", "Al -1.26 -1.63 -2.01", "Al 1.27 -1.64 -2.01", "Al 1.82 1.21 -1.98", "Al -1.85 1.23 -1.97"]}, "in_the_perfect_crystal": {"nearest_atoms": "4 N at 1.96–1.98 Å", "ang_off_its_site": 0.08, "host_atoms_that_moved_over_0.3_bonds": 0, "Lowdin_charge_e": 1.32, "moment_added_to_the_cell_muB": 3.0, "guest's_Hirshfeld_moment_muB": 2.6, "relaxation_volume_from_the_cell's_pressure_ang3": 2.9, "atoms": ["Cr 0.00 0.00 0.00", "N 1.64 -0.93 -0.53", "N 0.06 1.89 -0.53", "N -1.62 -0.99 -0.53", "N 0.02 -0.01 1.98", "N 0.02 -0.01 -2.97", "Al -1.55 -0.93 -2.42", "Al 0.04 1.81 -2.42", "Al 1.59 -0.91 -2.43", "Al -1.53 2.70 0.08", "Al -3.11 -0.02 0.08", "Al -1.53 -0.92 2.56", "Al 0.03 1.79 2.56", "Al 1.58 -0.90 2.55", "Al 1.58 -2.71 0.08", "Al 3.14 0.00 0.08", "Al -1.54 -2.74 0.08", "Al 1.61 2.71 0.08"]}}, "notes_on_the_results": {"doubts": ["With the guest replaced by Al again, the dislocation relaxed up to 0.23 eV below the clean cell in r²SCAN. In every method such a fall is taken off the binding of each state whose core has changed in that way, which the main one's hasn't. A state that is only about halfway there is unsure by the whole fall, and a level includes any difference between its two charges' falls.", "Atoms over two bonds from the defect moved by up to 0.6 Å, so the core has shifted or been rebuilt, and the value holds for one defect in each 10 Å of line."]}, "run_times": ["r²SCAN relaxation of the host alone in the dipole's cell, with a search for lower electronic states, in our DFT code (680 atoms): 462 s on 16 vCPUs (AMD EPYC).", "a search of a defect's sites and shapes, with the learned potential PET-OMat, 2 runs (672 to 680 atoms): 159 to 240 s each on 16 vCPUs (AMD EPYC, Intel Xeon).", "r²SCAN relaxation of the defect in the dipole's cell, with a search for lower electronic states, in our DFT code, 19 runs (680 atoms): 35 to 78 s each on one H100.", "relaxations with a learned potential, and not DFT, 9 runs (672 to 680 atoms): 6 to 17 s each on one shared H100.", "r²SCAN relaxation of the host after the guest has left, in the dipole's cell, with a search for lower electronic states, in our DFT code, 3 runs (680 atoms): 22 to 26 s each on one H100.", "HSE06 single point of the defect in the dipole's cell, with a search for lower electronic states, in our DFT code, 4 runs (680 atoms): 47 to 99 s each on one H100.", "HSE06 single point of the host alone in the dipole's cell, with a search for lower electronic states, in our DFT code (680 atoms): 38 s on one H200.", "r²SCAN relaxation of carriers that the clean core traps, in the dipole's cell, with a search for lower electronic states, in our DFT code, 4 runs (680 atoms): 784 to 5,592 s each on 16 vCPUs (AMD EPYC, Intel Xeon).", "r²SCAN relaxation of the host after the guest has left, in the dipole's cell, with a search for lower electronic states, in our DFT code (680 atoms): 2,333 s on 16 vCPUs (Intel Xeon).", "HSE06 single point of carriers that the clean core traps, in the dipole's cell, with a search for lower electronic states, in our DFT code (680 atoms): 1,411 s on 32 vCPUs (Intel Xeon).", "HSE06 single point of the host after the guest has left, in the dipole's cell, with a search for lower electronic states, in our DFT code (680 atoms): 1,830 s on 32 vCPUs (Intel Xeon).", "dielectric-dependent r²SCAN hybrid single point of the defect in the dipole's cell, with a search for lower electronic states, in our DFT code (680 atoms): 140 s on one H100.", "dielectric-dependent r²SCAN hybrid single point of the host alone in the dipole's cell, with a search for lower electronic states, in our DFT code (680 atoms): 60 s on one H200.", "r²SCAN relaxation of the host alone in the perfect supercell, with a search for lower electronic states, in our DFT code (672 atoms): 371 s on 16 vCPUs (AMD EPYC).", "r²SCAN relaxation of the defect in the perfect supercell, with a search for lower electronic states, in our DFT code, 5 runs (672 atoms): 35 to 70 s each on one H100.", "HSE06 single point of the defect in the perfect supercell, with a search for lower electronic states, in our DFT code, 5 runs (672 atoms): 46 to 172 s each on one H100.", "HSE06 single point of the host alone in the perfect supercell, with a search for lower electronic states, in our DFT code (672 atoms): 45 s on one H200.", "dielectric-dependent r²SCAN hybrid single point of the defect in the perfect supercell, with a search for lower electronic states, in our DFT code (672 atoms): 188 s on one H100.", "dielectric-dependent r²SCAN hybrid single point of the host alone in the perfect supercell, with a search for lower electronic states, in our DFT code (672 atoms): 54 s on one H200."]}